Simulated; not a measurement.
{"formula": "SrCu2Si", "space_group": "R-3m", "property": "surface energy and work function", "of": {"face": "(1 0 -1 4)", "termination": "Cu, with SrSi at 0.64 Å beneath it as cut"}, "method": {"name": "r²SCAN on a slab", "program": "dft", "known_error": "In our r²SCAN tests, work functions were 0.2 eV too low on average and up to 0.7 (37 faces of 16 crystals), and five elements' mean surface energies within 21% of measurement; compounds' are untested."}, "notes": ["The surface stress is rough: in our test on one face of a metal, it went from 0.8 to 1.9 N/m with the mesh and the thickness.", "The cut breaks 13.6 Sr–Cu (3.00 to 3.30 Å), 13.6 Sr–Si (3.56 Å), 6.8 Cu–Cu (2.49 Å) and 6.8 Cu–Si (2.41 Å) bonds per nm², for the two new faces together.", "The slab is bare and stoichiometric. A learned potential (PET-OMat) chose its cut and starting positions, from which r²SCAN relaxed it. A reconstruction may have been missed, and no other thickness was tried."], "structure": {"cell": {"a": 4.131, "c": 15.863}, "sites": [["Sr", "3a", 0, 0, 0], ["Cu", "6c", 0, 0, 0.1894], ["Si", "3b", 0, 0, 0.5]], "relaxed_in": "r²SCAN", "starting_structure": "a calculated one from the Alexandria database", "slab": {"atoms": 24, "thickness_A": 15.9, "surface_cell": {"a": 4.13, "b": 7.12, "gamma": 90.0}}}, "values": {"surface_energy_J_per_m2": 0.98, "work_function_eV": 3.19, "tensile_surface_stress_averaged_over_directions_N_per_m": 0.6, "outer_atoms_move_out_from_slab_middle_A": {"Cu": -0.2}}, "ground_state": {"method": "r²SCAN", "program": "dft", "energy_above_hull_meV_per_atom": 6, "magnetic_order": "none"}, "run_times": {"this_property": ["The learned potential PET-OMat, first guess at the structure, which DFT may not use (4 atoms): 7 s on 4 vCPUs (AMD EPYC).", "The learned potential PET-OMat, screening and relaxations of candidate slabs, 3 runs (at most 112 atoms): from 28 s (1 face) to 2.5 min (13 faces) on 16 vCPUs (AMD EPYC), summing to 3.5 min.", "r²SCAN relaxation in a fixed cell, 6 runs (cell with vacuum): from 11 s (12 atoms, 81 k-points, 5 steps) to 63 s (32 atoms, 35 k-points, 5 steps) on 16 vCPUs, summing to 3.9 min.", "r²SCAN single point, 4 runs: from 30 s (12 atoms, 196 k-points, cell with vacuum) to 76 s (4 atoms, 3,724 k-points) on 4 vCPUs (Intel Xeon), summing to 3.5 min.", "r²SCAN single point, 8 runs: from 19 s (8 atoms, 1,330 k-points) to 57 s (32 atoms, 70 k-points, cell with vacuum) on 16 vCPUs (AMD EPYC), summing to 4.9 min.", "Together these used 3.5 vCPU-hours.", "These runs were for 6 cuts of its faces together."]}}